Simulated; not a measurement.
{"formula": "Ba4ZrRu3O12", "space_group": "R-3m", "property": "shifts of the vibrations at Γ with pressure", "method": {"name": "harmonic modes at Γ, from force constants by displacements in r²SCAN, in cells with 1% less and more volume, with the shape and atoms relaxed, in the same magnetic order", "program": "The DFT code, with our own scripts for the modes and their slopes", "known_error": "We haven't tested a magnet's slopes against measurement, but in 14 insulators without moments, half of 62 measured slopes, all under 10 cm⁻¹ per GPa, were met within 0.4."}, "notes": ["A Grüneisen parameter is −d ln ν/d ln V, and a slope is that times the frequency over the bulk modulus, both at zero pressure and 0 K.", "In our tests, two codes' Grüneisen parameters differed by up to 0.15 for lines above 170 cm⁻¹, and mostly by up to 0.4 for those from 90 to 150, and none under 90 was compared. For a line near 90 cm⁻¹ that pressure softens fast, they were −5.9 and −4.4.", "Polar modes are taken at their transverse frequencies.", "The magnetic order lowers the symmetry, and so splits some lines. Their means are given.", "The remaining notes are on the crystal's structure and ground state.", "r²SCAN can choose the wrong magnetic order, or give one to a crystal that really has none."], "caution": "The crystal's structure or ground state is in some doubt; see the notes after the results.", "values": {"highest_mode_slope_cm-1_per_GPa": 8.8, "highest_mode_gruneisen_parameter": 1.44, "least_gruneisen_parameter_of_modes_from_50_cm-1": 0.18, "modes": [{"frequency_cm-1": 69, "symmetry": "A2u", "allowed_in": "infrared", "gruneisen_parameter": 5.5, "slope_cm-1_per_GPa": 2.9, "kinetic_energy_and_motion": "Ba 69%, Ru 17%"}, {"frequency_cm-1": 81, "symmetry": "Eg", "allowed_in": "Raman", "gruneisen_parameter": 1.8, "slope_cm-1_per_GPa": 1.1, "kinetic_energy_and_motion": "Ba 61%, O 25%"}, {"frequency_cm-1": 81, "symmetry": "Eu", "allowed_in": "infrared", "gruneisen_parameter": 2.8, "slope_cm-1_per_GPa": 1.8, "kinetic_energy_and_motion": "Ba 82%"}, {"frequency_cm-1": 81, "symmetry": "A1g", "allowed_in": "Raman", "gruneisen_parameter": 2.8, "slope_cm-1_per_GPa": 1.7, "kinetic_energy_and_motion": "Ba 100%"}, {"frequency_cm-1": 92, "symmetry": "A1g", "allowed_in": "Raman", "gruneisen_parameter": 2.7, "slope_cm-1_per_GPa": 1.9, "kinetic_energy_and_motion": "Ba 99%"}, {"frequency_cm-1": 96, "symmetry": "A2u", "allowed_in": "infrared", "gruneisen_parameter": 2.9, "slope_cm-1_per_GPa": 2.1, "kinetic_energy_and_motion": "Ba 79%"}, {"frequency_cm-1": 101, "symmetry": "Eg", "allowed_in": "Raman", "gruneisen_parameter": 2.2, "slope_cm-1_per_GPa": 1.7, "kinetic_energy_and_motion": "Ba 81%, O 15%"}, {"frequency_cm-1": 103, "symmetry": "A2g", "allowed_in": "neither Raman nor infrared", "gruneisen_parameter": 3.5, "slope_cm-1_per_GPa": 2.7, "kinetic_energy_and_motion": "O 100%"}, {"frequency_cm-1": 123, "symmetry": "Eu", "allowed_in": "infrared", "gruneisen_parameter": 3.1, "slope_cm-1_per_GPa": 2.9, "kinetic_energy_and_motion": "Ba 48%, Ru 33%, O 18%"}, {"frequency_cm-1": 124, "symmetry": "Eg", "allowed_in": "Raman", "gruneisen_parameter": 2.1, "slope_cm-1_per_GPa": 2.0, "kinetic_energy_and_motion": "Ba 56%, O 36%"}, {"frequency_cm-1": 134, "symmetry": "Eu", "allowed_in": "infrared", "gruneisen_parameter": 1.9, "slope_cm-1_per_GPa": 2.0, "kinetic_energy_and_motion": "O 44%, Ru 28%, Ba 20%"}, {"frequency_cm-1": 193, "symmetry": "Eg", "allowed_in": "Raman", "gruneisen_parameter": 1.0, "slope_cm-1_per_GPa": 1.5, "kinetic_energy_and_motion": "O 70%, Ru 28%"}, {"frequency_cm-1": 213, "symmetry": "A1u", "allowed_in": "neither Raman nor infrared", "gruneisen_parameter": 1.14, "slope_cm-1_per_GPa": 1.9, "kinetic_energy_and_motion": "O 100%"}, {"frequency_cm-1": 222, "symmetry": "A2g", "allowed_in": "neither Raman nor infrared", "gruneisen_parameter": 1.18, "slope_cm-1_per_GPa": 2.0, "kinetic_energy_and_motion": "O 100%"}, {"frequency_cm-1": 229, "symmetry": "A2u", "allowed_in": "infrared", "gruneisen_parameter": 1.97, "slope_cm-1_per_GPa": 3.4, "kinetic_energy_and_motion": "Zr 83%"}, {"frequency_cm-1": 244, "symmetry": "A1g", "allowed_in": "Raman", "gruneisen_parameter": 1.61, "slope_cm-1_per_GPa": 3.0, "kinetic_energy_and_motion": "Ru 71%, O 29%"}, {"frequency_cm-1": 249, "symmetry": "Eu", "allowed_in": "infrared", "gruneisen_parameter": 0.88, "slope_cm-1_per_GPa": 1.7, "kinetic_energy_and_motion": "O 54%, Zr 38%"}, {"frequency_cm-1": 257, "symmetry": "A2u", "allowed_in": "infrared", "gruneisen_parameter": 0.75, "slope_cm-1_per_GPa": 1.5, "kinetic_energy_and_motion": "O 73%, Ru 24%"}, {"frequency_cm-1": 269, "symmetry": "Eu", "allowed_in": "infrared", "gruneisen_parameter": 1.0, "slope_cm-1_per_GPa": 2.0, "kinetic_energy_and_motion": "O 40%, Zr 36%, Ru 24%"}, {"frequency_cm-1": 282, "symmetry": "A1u", "allowed_in": "neither Raman nor infrared", "gruneisen_parameter": 1.05, "slope_cm-1_per_GPa": 2.3, "kinetic_energy_and_motion": "O 100%"}, {"frequency_cm-1": 299, "symmetry": "Eu", "allowed_in": "infrared", "gruneisen_parameter": 1.04, "slope_cm-1_per_GPa": 2.4, "kinetic_energy_and_motion": "O 65%, Ru 34%"}, {"frequency_cm-1": 311, "symmetry": "Eg", "allowed_in": "Raman", "gruneisen_parameter": 0.18, "slope_cm-1_per_GPa": 0.4, "kinetic_energy_and_motion": "O 70%, Ru 30%"}, {"frequency_cm-1": 340, "symmetry": "Eu", "allowed_in": "infrared", "gruneisen_parameter": 0.41, "slope_cm-1_per_GPa": 1.1, "kinetic_energy_and_motion": "O 89%"}, {"frequency_cm-1": 348, "symmetry": "A2u", "allowed_in": "infrared", "gruneisen_parameter": 0.71, "slope_cm-1_per_GPa": 1.9, "kinetic_energy_and_motion": "Ru 55%, O 45%"}, {"frequency_cm-1": 359, "symmetry": "Eg", "allowed_in": "Raman", "gruneisen_parameter": 0.64, "slope_cm-1_per_GPa": 1.8, "kinetic_energy_and_motion": "O 99%"}, {"frequency_cm-1": 380, "symmetry": "A1g", "allowed_in": "Raman", "gruneisen_parameter": 0.6, "slope_cm-1_per_GPa": 1.7, "kinetic_energy_and_motion": "O 92%"}, {"frequency_cm-1": 416, "symmetry": "Eu", "allowed_in": "infrared", "gruneisen_parameter": 1.03, "slope_cm-1_per_GPa": 3.3, "kinetic_energy_and_motion": "O 89%; stretches Ru–O"}, {"frequency_cm-1": 431, "symmetry": "Eg", "allowed_in": "Raman", "gruneisen_parameter": 1.0, "slope_cm-1_per_GPa": 3.3, "kinetic_energy_and_motion": "O 98%; stretches Ru–O"}, {"frequency_cm-1": 433, "symmetry": "A2u", "allowed_in": "infrared", "gruneisen_parameter": 1.46, "slope_cm-1_per_GPa": 4.8, "kinetic_energy_and_motion": "O 55%, Ru 44%; stretches Ru–O"}, {"frequency_cm-1": 454, "symmetry": "A1g", "allowed_in": "Raman", "gruneisen_parameter": 0.78, "slope_cm-1_per_GPa": 2.7, "kinetic_energy_and_motion": "O 86%; stretches Ru–O"}, {"frequency_cm-1": 501, "symmetry": "A2u", "allowed_in": "infrared", "gruneisen_parameter": 2.11, "slope_cm-1_per_GPa": 8.1, "kinetic_energy_and_motion": "O 87%; stretches Ru–O"}, {"frequency_cm-1": 523, "symmetry": "Eg", "allowed_in": "Raman", "gruneisen_parameter": 1.07, "slope_cm-1_per_GPa": 4.2, "kinetic_energy_and_motion": "O 88%; stretches Ru–O"}, {"frequency_cm-1": 530, "symmetry": "Eu", "allowed_in": "infrared", "gruneisen_parameter": 1.81, "slope_cm-1_per_GPa": 7.3, "kinetic_energy_and_motion": "O 82%, Ru 18%; stretches Ru–O"}, {"frequency_cm-1": 569, "symmetry": "Eu", "allowed_in": "infrared", "gruneisen_parameter": 1.39, "slope_cm-1_per_GPa": 6.0, "kinetic_energy_and_motion": "O 94%; stretches Ru–O"}, {"frequency_cm-1": 592, "symmetry": "Eg", "allowed_in": "Raman", "gruneisen_parameter": 2.14, "slope_cm-1_per_GPa": 9.7, "kinetic_energy_and_motion": "O 99%; stretches Ru–O and Zr–O"}, {"frequency_cm-1": 628, "symmetry": "A2u", "allowed_in": "infrared", "gruneisen_parameter": 1.0, "slope_cm-1_per_GPa": 4.8, "kinetic_energy_and_motion": "O 98%; stretches Ru–O"}, {"frequency_cm-1": 632, "symmetry": "A1g", "allowed_in": "Raman", "gruneisen_parameter": 0.6, "slope_cm-1_per_GPa": 2.9, "kinetic_energy_and_motion": "O 96%; stretches Ru–O"}, {"frequency_cm-1": 800, "symmetry": "A1g", "allowed_in": "Raman", "gruneisen_parameter": 1.44, "slope_cm-1_per_GPa": 8.8, "kinetic_energy_and_motion": "O 97%; stretches Ru–O and Zr–O"}], "bulk_modulus_GPa": 131, "percent_change_of_axes_for_1_percent_of_volume": {"a": 0.36, "c": 0.27}}, "structure": {"cell": {"a": 5.809, "c": 28.891}, "sites": [["Ba", "6c", 0, 0, 0.129], ["Ba", "6c", 0, 0, 0.2865], ["Zr", "3a", 0, 0, 0], ["Ru", "3b", 0, 0, 0.5], ["Ru", "6c", 0, 0, 0.4127], ["O", "18h", 0.1553, 0.8447, 0.4556], ["O", "18h", 0.1633, 0.8367, 0.6256]], "relaxed_in": "r²SCAN", "starting_structure": "a calculated one from the Materials Project"}, "ground_state": {"method": "r²SCAN", "program": "dft", "energy_above_hull_meV_per_atom": 0, "magnetic_order": "antiferromagnetic", "kind_of_order_is_decided_in_this_method": false}, "notes_on_the_results": {"notes": ["A separate calculation of its harmonic spectrum, by frozen waves, found no imaginary mode at its own wavevectors.", "The remaining notes are on the crystal's structure and ground state.", "The magnetic order is undecided, since the states that were compared may fill their orbitals differently.", "Without a U, the gap in r²SCAN of a compound with moments on an open d shell can be several times too narrow.", "The ground state leaves out spin–orbit coupling, which is strong on Ru, and can change or remove the moments, and with them the order and any gap."]}, "run_times": {"this_property": ["r²SCAN relaxation in a fixed cell, 7 runs (40 atoms, 80 k-points, spin-polarised): from 71 s (2 steps) to 2.6 min (5 steps) on 16 vCPUs (AMD EPYC), summing to 12 min.", "r²SCAN finite-difference Γ-point phonons with their ground state, 3 runs (40 atoms, 80 k-points, spin-polarised): 96 min to 1.7 h each on 16 vCPUs (AMD EPYC), summing to 5.0 h.", "Together these used 84 vCPU-hours."]}}